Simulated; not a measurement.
{"formula": "VMoO5", "space_group": "Cm", "property": "dielectric response", "method": {"name": "r²SCAN+U+rVV10 (U = 1 eV on V and 2.7 eV on Mo) finite displacements for the vibrations and the Born charges, by forces and Berry phases, and HSE06 perturbation theory for the electronic permittivity, at 0 K, in its magnetic order", "program": "dft", "known_error": "In our tests of this method on magnetic insulators in which HSE06 gave a value, most of them with a U, the electronic permittivity was typically 5% from the measured one (12 crystals, whose mean errors reached 10%), and the static one typically 7% (15, many measured at room temperature, whose mean errors reached 21%), but no tested crystal had a moment on a 4d or 5d metal."}, "notes": ["Perturbation theory here doesn't take r²SCAN with spin, so the electronic permittivity is HSE06's, on the same structure.", "The indices and the reflectance, at normal incidence, hold well below the gap and above the vibrations, and the polarisability is by Clausius and Mossotti's relation. A single permittivity is a mean over directions, and the single index and the reflectance follow from the mean electronic permittivity. The principal indices are listed lowest first, and the birefringence is their spread.", "Tensors have x along a and y in the plane of a and b, and a Born tensor is that of the atom at its site's listed position, with a row for each direction of the field. An element's sites are numbered in the structure's order.", "The listed frequencies are harmonic, at Γ and transverse, with each degenerate set given once. Stability away from Γ wasn't calculated.", "The static permittivity is for a cell that keeps its shape, so it leaves out any part from a piezoelectric strain.", "The remaining notes are on the crystal's structure and ground state.", "r²SCAN+U+rVV10 can choose the wrong magnetic order, or give one to a crystal that really has none.", "A U can give moments to a compound with one d electron that really has none, as it does the metal SrVO₃, and VO₂, whose ions really pair."], "caution": "Some of these results are doubtful; see the notes after them.", "values": {"static_permittivity": 13.6, "electronic_permittivity": 8.04, "ionic_permittivity": 5.6, "refractive_index": 2.84, "principal_refractive_indices": [2.038, 2.224, 3.875], "birefringence": 1.837, "reflectance_below_the_gap": 0.229, "electronic_polarisability_Å3_per_formula_unit": 15.1, "static_permittivity_tensor": [[21.2, 0, -2.3], [0, 12.8, 0], [-2.3, 0, 6.92]], "electronic_permittivity_tensor": [[14.5, 0, -2.2], [0, 4.95, 0], [-2.2, 0, 4.62]], "born_charges_e": [{"site": "V", "mean": 3.92, "tensor": [[2.99, 0, -0.17], [0, 4.69, 0], [0.05, 0, 4.09]]}, {"site": "Mo", "mean": 5.13, "tensor": [[4.13, 0, 1.81], [0, 6.09, 0], [0.21, 0, 5.17]]}, {"site": "O1", "mean": -1.55, "tensor": [[-0.76, 0, 1.34], [0, -0.68, 0], [0.16, 0, -3.21]]}, {"site": "O2", "mean": 0.32, "tensor": [[2.13, 0, -0.76], [0, -0.57, 0], [-0.66, 0, -0.59]]}, {"site": "O3", "mean": -1.84, "tensor": [[-0.92, 0, 0.41], [0, -0.78, 0], [0.04, 0, -3.83]]}, {"site": "O4", "mean": -2.96, "tensor": [[-4.21, 0, -1.31], [0, -3.87, 0], [0.06, 0, -0.8]]}, {"site": "O5", "mean": -3.02, "tensor": [[-3.36, 0, -1.31], [0, -4.88, 0], [0.15, 0, -0.84]]}], "infrared_active_frequencies_cm-1": [167, 187, 236, 240, 272, 281, 316, 325, 345, 384, 445, 479, 515, 545, 561, 688, 916, 973], "permittivity_that_each_adds": [0.04, 0.04, 0.37, 0.08, 0.06, 0.01, 0.04, 0.04, 0.25, 0.21, 0.27, 1.19, 1.76, 0.05, 0.56, 0.18, 0.32, 0.13], "other_optical_frequencies_cm-1": [], "highest_polar_longitudinal_frequency_cm-1": 1069}, "structure": {"cell": {"a": 11.805, "b": 3.73, "c": 4.093, "beta": 89.12}, "sites": [["V", "2a", 0, 0, 0], ["Mo", "2a", 0.2999, 0, 0.7916], ["O", "2a", -0.0022, 0, 0.3886], ["O", "2a", 0.1445, 0, 0.897], ["O", "2a", 0.2958, 0, 0.3782], ["O", "2a", 0.4657, 0, 0.9024], ["O", "2a", 0.8312, 0, 0.8999]], "relaxed_in": "r²SCAN+U+rVV10 (U = 1 eV on V and 2.7 eV on Mo)", "starting_structure": "a calculated one from the Materials Project"}, "ground_state": {"method": "r²SCAN+U+rVV10", "program": "dft", "energy_above_hull_meV_per_atom": 42, "magnetic_order": "ferromagnetic", "kind_of_order_is_decided_in_this_method": false}, "notes_on_the_results": {"notes": ["For one entry of the Born tensor of the site O2, r²SCAN+U+rVV10 gives 2.13 e and HSE06 gives 8.33 e. So large a difference is rare in our runs, and either calculation's Born charges may be far off, as may any figure that rests on them.", "Of the 5.60 that the ions add to the mean permittivity, 1.76 comes from the vibration at 515 cm⁻¹ (kinetic energy 86% O), 1.19 from that at 479 cm⁻¹ (81% O and 18% Mo) and 0.56 from that at 561 cm⁻¹ (97% O). The lowest vibration that adds 0.1 or more is at 236 cm⁻¹ (96% O), and adds 0.37. The polar vibrations' mean frequency, weighted by what each adds and taken over inverse squares, is 434 cm⁻¹. That leaves out those under 236 cm⁻¹, which together add only 0.08.", "The lowest optical vibration's kinetic energy is 39% V, 33% O and 29% Mo, and the highest one's 77% O and 22% V.", "Where the gap without exact exchange is narrow or closed, as it is here, HSE06's electronic permittivity can be far off.", "For comparison, the crystal was relaxed again and calculated wholly in PBEsol, with a U of 4.38 eV on Mo and 2.4 eV on V, without dispersion forces. Its volume there is 0.3% larger. Its gap on the k-mesh is then 1.28 eV. That gives a mean electronic permittivity of 6.93 and a static one of 12.5, with the lowest vibration at 160 cm⁻¹. That relaxation, and any run in PBEsol with phonons or Berry phases, count in this record's times, but not in its values.", "The remaining notes are on the crystal's structure and ground state.", "The crystal's strongest bonds, judged by their lengths, formed layers before its relaxation, and now form a three-dimensional network.", "The crystal lies 42 meV per atom above another structure of this formula, one from our own calculations in space group P4/n.", "Another structure of this formula, one from the Materials Project in space group P4/n, lies 21 meV per atom below the crystal.", "The magnetic order is undecided, since the lowest states are too close to rank with confidence.", "The gap depends on the order: in r²SCAN+U+rVV10 and on the same k-points, another state, with opposed spins and no net moment, has a gap that is 0.09 eV wider.", "The gap in r²SCAN+U+rVV10 may be too narrow, but a U on Mo or W can also open a gap in a crystal that is really a metal."]}, "run_times": {"this_property": ["r²SCAN+U+rVV10 finite-difference Γ-point phonons with their ground state (7 atoms, 240 k-points, spin-polarised): 2.7 min on 16 vCPUs (Intel Xeon).", "r²SCAN+U+rVV10 single point with Berry-phase polarisation, 29 runs (7 atoms, 900 k-points, spin-polarised): 22 to 72 s each on 16 vCPUs (Intel Xeon), summing to 19 min.", "HSE06 single point (7 atoms, 100 k-points, spin-polarised): 4.6 min on 16 vCPUs (Intel Xeon).", "HSE06 DFPT permittivity and Born charges with their ground state (7 atoms, 100 k-points, further k-points of its own for the field's response, spin-polarised): 6.2 min on 16 vCPUs (Intel Xeon).", "PBEsol+U single point, 5 runs (7 atoms, spin-polarised): from 8 s (60 k-points, light settings) to 48 s (400 k-points) on 4 vCPUs (Intel Xeon), summing to 97 s.", "PBEsol+U search for the lowest filling of the orbitals, 2 runs (7 atoms, 36 k-points, spin-polarised, light settings): 7 to 28 s each on 4 vCPUs (Intel Xeon).", "PBEsol+U relaxation (7 atoms, 100 k-points, spin-polarised, 7 steps): 36 s on 4 vCPUs (Intel Xeon).", "PBEsol+U single point with band energies, 3 runs (7 atoms, 400 k-points, spin-polarised): from 44 s (bands at 15 k-points) to 48 s (bands at 32 k-points) on 4 vCPUs (Intel Xeon), summing to 2.3 min.", "PBEsol+U DFPT Γ-point phonons, permittivity and Born charges with their ground state (7 atoms, 240 k-points, further k-points of its own for the field's response, spin-polarised): 48 s on 16 vCPUs (Intel Xeon).", "Together these used 9.2 vCPU-hours."]}}